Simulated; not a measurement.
{"formula": "Ca5Si2N6", "space_group": "C2/c", "property": "large polarons", "method": {"name": "r²SCAN, by Fröhlich's model and Feynman's solution of it, from the band masses, the Born charges and the vibrations at Γ", "program": "dft", "known_error": "In our tests on six simple semiconductors and halides, the electrons' coupling lay within 20% of the value that follows from measurements in five (listed by Devreese, arXiv:cond-mat/0004497) and was half of it in CuCl (whose measured phonon we took from memory), and holes, edges of d or f bands and compounds of Pb, Bi or Po weren't tested."}, "notes": ["Masses are in electron masses, at the polar phonons' energy from each band edge, and α is the Fröhlich coupling. The model leaves out short-range forces, which can trap a carrier whatever its α.", "Here k is in the reciprocal vectors of the cell that is given.", "The remaining notes are on the crystal's structure and ground state.", "The gap in r²SCAN is typically 20 to 30% too narrow, by our tests."], "values": {"electron_frohlich_coupling": 1.92, "electron_polaron_binding_meV": 101, "electron_polaron_mass_m_e": 0.74, "hole_frohlich_coupling": 3.34, "hole_polaron_binding_meV": 181, "hole_polaron_mass_m_e": 3.2, "mean_longitudinal_polar_phonon_meV": 52}, "structure": {"cell": {"a": 9.788, "b": 6.029, "c": 12.696, "beta": 100.23}, "sites": [["Ca", "4e", 0, 0.119, 0.25], ["Ca", "8f", 0.0646, 0.2399, 0.9989], ["Ca", "8f", 0.1534, 0.4142, 0.7163], ["Si", "8f", 0.2233, 0.37, 0.4241], ["N", "8f", 0.0584, 0.4566, 0.3727], ["N", "8f", 0.1511, 0.0419, 0.6478], ["N", "8f", 0.2242, 0.0689, 0.4376]], "relaxed_in": "r²SCAN", "starting_structure": "a calculated one from the Materials Project"}, "ground_state": {"method": "r²SCAN", "program": "dft", "energy_above_hull_meV_per_atom": 0, "magnetic_order": "none"}, "notes_on_the_results": {"notes": ["ε∞ is 4.81 and ε₀ is 21.3, and 1/ε∞ − 1/ε₀, as a mean over directions, is 0.159. The longitudinal polar modes that screen most lie between 18 and 113 meV. One mean stands for them only roughly.", "Electrons, at Γ: the conductivity mass is 0.51, and α uses ⟨√m⟩² = 0.49. Summed over the polar modes, α is 1.92, and with a mean phonon of 52 meV the length √(ħ/2mω) is 12.2 Å. The polaron is bound by 101 meV, and its mass is 0.74.", "Holes, at the zone-boundary point k = (1, 0, 0): the conductivity mass is 1.2, and α uses ⟨√m⟩² = 1.5. Summed over the polar modes, α is 3.34, and with a mean phonon of 52 meV the length √(ħ/2mω) is 6.9 Å. The polaron is bound by 181 meV, and its mass is 3.2. With the band's anisotropy, the coupling adds to the polaron's mass, to first order, as α = 4.35 would in a round band. By direction and band, the masses run from about 0.56 to 6.1 or more, so one mass stands for them only roughly.", "Each band within 0.12 eV of an edge is calculated out to 0.4 Å⁻¹ from it, and interpolated smoothly between the calculated directions. The conductivity mass is from the carriers' mean squared speed in those bands, by Boltzmann's weights. Their kT is set to two fifths of the phonons' energy, so that a parabolic band's current would be carried at that energy.", "For the coupling and the range of masses, a band is taken as a parabola in each direction, which understates α and the polaron's mass where it flattens further out. Where it doesn't reach the phonons' energy, the parabola is fitted where it comes nearest to that, and is rough. In the coupling, a split-off band counts by its Boltzmann factor at 300 K, or is left out if it's over 0.04 eV away and flat in some direction. A polaron's mass is the conductivity mass times the factor that Feynman's whole solution gives for the ellipsoid that best fits its band."]}, "run_times": {"this_property": ["r²SCAN DFPT Γ-point phonons, permittivity and Born charges with their ground state (26 atoms, 50 k-points, further k-points of its own for the field's response): 95 s on 16 vCPUs (AMD EPYC).", "r²SCAN single point with band energies, 2 runs (26 atoms, 30 k-points, bands at 105 k-points): 21 to 22 s each on 16 vCPUs (AMD EPYC).", "Together these used 37 vCPU-minutes."]}}